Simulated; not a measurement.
{"material": "In₀.₁₈₇₅Al₀.₆₂₅Ga₀.₁₈₇₅N/Al₀.₁₂₅Ga₀.₈₇₅N on GaN(10−10)", "family": "junctions of wurtzite nitrides and oxides", "design": {"substrate": "GaN", "face": "10-10", "first": "In0.1875Al0.625Ga0.1875N", "second": "Al0.125Ga0.875N"}, "junction": "In₀.₁₈₇₅Al₀.₆₂₅Ga₀.₁₈₇₅N/Al₀.₁₂₅Ga₀.₈₇₅N on GaN(10−10)", "substrate": "GaN", "face": "10-10", "method": "VASP. Each layer is strained to the substrate's lattice and relaxed in r²SCAN+rVV10. Its band edges are HSE06's, plus the shift that spin–orbit coupling gives the valence edge in r²SCAN. A superlattice of the two, relaxed in r²SCAN, lines them up. An alloy's conduction edge is the centre of its lowest unfolded valley.", "check_against_measurements": {"summary": "Against ten measured wurtzite junctions, all with GaN or ZnO as one side, changes in the barrier for holes were worse than predicting none. That comes from ScAlN on GaN, which missed a second-hand value (Jin et al., 2020, as quoted by Lonergan et al., 2026) by 0.79 eV. Our DFT code gives the same barrier within 0.01, and the cause is unchecked. Scandium was left out of these rules after that was seen. The other nine missed by 0.07 on average, where their measured barriers average only 0.11 and none is over 0.25, so they miss the bar too. Of four barriers for electrons, two came out at about half the measured value, and one at over twice it. Larger barriers are unchecked, and the gaps weren't scored.", "properties": {"barrier for electrons": {"bar": "missed, with only four measured junctions against the six needed, which were 0.18 eV off on barriers that average 0.33", "least_change_taken_as_resolved": "0.35 eV"}, "barrier for holes": {"bar": "missed, with an error in a change of 0.25 eV, or 0.09 without one junction with scandium, where predicting no change has 0.17 and the bar is half of that", "least_change_taken_as_resolved": "0.35 eV"}}, "failed": {"barrier for holes, counting one junction with scandium, which was then left out of the family": "an error in a change of 0.25 eV, against a bar of 0.09 and 0.17 for predicting no change"}}, "limits": "The atoms are at rest and the interfaces abrupt. Each layer is taken as coherent and uniform, whether or not it could be grown so. This method's gaps are mostly too small, by up to about 0.3 eV in cubic III–V compounds, 0.5 in cubic II–VI ones and 0.9 in ZnO, so it can close a narrow gap that is really open. An alloy's small cell can split its top valence bands without any strain, which lifts its valence edge. The small cell also mixes the valleys, so the conduction edge can lie 0.3 eV above the cell's lowest level, and is then uncertain by about 0.1. ", "definition": "A barrier is the step in energy that a carrier meets in passing from the first layer into the second, as the mean of the superlattice's two interfaces. For electrons it is the second layer's conduction edge less the first's, and for holes the first layer's valence edge less the second's.", "barriers_eV": {"HSE06": {"electrons": -0.014, "holes": -0.212}, "HSE06 with spin–orbit coupling": {"electrons": -0.014, "holes": -0.208}}, "alignment_as_calculated": "of type I, with both carriers in the second layer, though its smaller barrier is near enough to zero for the method's error to change the type", "first_layer": {"material": "In0.1875Al0.625Ga0.1875N", "cell": "one special quasirandom structure of 32 atoms", "unstrained_a_by_Vegards_law_A": 3.199, "mean_strain_in_plane_percent": 0.05, "strain_along_growth_axis_percent": 0.01, "mean_tensile_stress_in_plane_GPa": -0.4, "mean_bond_lengths_A": {"Al–N": 1.91, "Ga–N": 1.955, "In–N": 2.099}, "band_gap_eV": {"HSE06": 3.644, "HSE06 with spin–orbit coupling": 3.64}, "HSE06_valleys_above_conduction_edge_eV": {"Γ": [0.0], "U": [1.87, 1.83, 1.82], "K": [2.36], "M": [2.7, 2.77, 2.65]}, "r2SCAN_splitting_of_top_two_valence_bands_by_strain_and_the_cells_low_symmetry_eV": 0.021, "structure_before_relaxing": {"cell_A": [[10.362, 0.0, 0.0], [0.0, 6.364, 0.0], [0.0, -3.182, 5.539]], "symbols": ["In", "N", "Ga", "N", "Ga", "N", "In", "N", "Al", "N", "Al", "N", "Al", "N", "Al", "N", "Al", "N", "Al", "N", "Al", "N", "Al", "N", "Al", "N", "In", "N", "Al", "N", "Ga", "N"], "positions_A": [[1.295, 0.0, 1.846], [3.238, 0.0, 1.846], [3.886, 1.591, 0.923], [0.648, 1.591, 0.923], [1.295, -1.591, 4.616], [3.238, -1.591, 4.616], [3.886, 0.0, 3.693], [0.648, 0.0, 3.693], [1.295, 3.182, 1.846], [3.238, 3.182, 1.846], [3.886, 4.773, 0.923], [0.648, 4.773, 0.923], [1.295, 1.591, 4.616], [3.238, 1.591, 4.616], [3.886, 3.182, 3.693], [0.648, 3.182, 3.693], [6.476, 0.0, 1.846], [8.419, 0.0, 1.846], [9.067, 1.591, 0.923], [5.829, 1.591, 0.923], [6.476, -1.591, 4.616], [8.419, -1.591, 4.616], [9.067, 0.0, 3.693], [5.829, 0.0, 3.693], [6.476, 3.182, 1.846], [8.419, 3.182, 1.846], [9.067, 4.773, 0.923], [5.829, 4.773, 0.923], [6.476, 1.591, 4.616], [8.419, 1.591, 4.616], [9.067, 3.182, 3.693], [5.829, 3.182, 3.693]]}, "structure_after_relaxing": {"cell_A": [[10.362, 0.0, 0.0], [0.0, 6.364, 0.0], [0.0, -3.182, 5.541]], "symbols": ["In", "N", "Ga", "N", "Ga", "N", "In", "N", "Al", "N", "Al", "N", "Al", "N", "Al", "N", "Al", "N", "Al", "N", "Al", "N", "Al", "N", "Al", "N", "In", "N", "Al", "N", "Ga", "N"], "positions_A": [[1.298, 0.04, 1.86], [3.405, -0.034, 1.725], [3.939, 1.595, 0.901], [0.528, 1.747, 0.909], [1.214, -1.585, 4.642], [3.173, -1.726, 4.664], [3.944, -0.017, 3.731], [0.545, 0.055, 3.83], [1.329, 3.176, 1.844], [3.271, 3.203, 1.869], [3.918, 4.76, 0.899], [0.792, 4.649, 0.859], [1.298, 1.601, 4.623], [3.204, 1.704, 4.683], [3.867, 3.176, 3.708], [0.675, 3.146, 3.659], [6.488, 0.007, 1.832], [8.39, 0.116, 1.906], [8.993, 1.613, 0.934], [5.903, 1.592, 0.895], [6.518, -1.614, 4.612], [8.425, -1.576, 4.638], [8.985, 0.018, 3.704], [6.056, -0.016, 3.692], [6.418, 3.168, 1.859], [8.291, 3.058, 1.899], [9.046, 4.743, 0.916], [5.863, 4.762, 0.903], [6.469, 1.607, 4.597], [8.334, 1.585, 4.494], [9.051, 3.171, 3.676], [5.799, 3.188, 3.698]]}}, "second_layer": {"material": "Al0.125Ga0.875N", "cell": "one special quasirandom structure of 32 atoms", "unstrained_a_by_Vegards_law_A": 3.172, "mean_strain_in_plane_percent": 0.41, "strain_along_growth_axis_percent": -0.27, "mean_tensile_stress_in_plane_GPa": 1.6, "mean_bond_lengths_A": {"Al–N": 1.899, "Ga–N": 1.949}, "band_gap_eV": {"HSE06": 3.417, "HSE06 with spin–orbit coupling": 3.418}, "HSE06_valleys_above_conduction_edge_eV": {"Γ": [0.0], "U": [2.02, 2.0, 2.02], "K": [2.81], "M": [3.0, 2.91, 3.0]}, "r2SCAN_splitting_of_top_two_valence_bands_by_strain_and_the_cells_low_symmetry_eV": 0.039, "structure_before_relaxing": {"cell_A": [[10.362, 0.0, 0.0], [0.0, 6.364, 0.0], [0.0, -3.182, 5.481]], "symbols": ["Al", "N", "Ga", "N", "Ga", "N", "Al", "N", "Ga", "N", "Ga", "N", "Ga", "N", "Ga", "N", "Ga", "N", "Ga", "N", "Ga", "N", "Ga", "N", "Ga", "N", "Ga", "N", "Ga", "N", "Ga", "N"], "positions_A": [[1.295, 0.0, 1.827], [3.238, 0.0, 1.827], [3.886, 1.591, 0.913], [0.648, 1.591, 0.913], [1.295, -1.591, 4.567], [3.238, -1.591, 4.567], [3.886, 0.0, 3.654], [0.648, 0.0, 3.654], [1.295, 3.182, 1.827], [3.238, 3.182, 1.827], [3.886, 4.773, 0.913], [0.648, 4.773, 0.913], [1.295, 1.591, 4.567], [3.238, 1.591, 4.567], [3.886, 3.182, 3.654], [0.648, 3.182, 3.654], [6.476, 0.0, 1.827], [8.419, 0.0, 1.827], [9.067, 1.591, 0.913], [5.829, 1.591, 0.913], [6.476, -1.591, 4.567], [8.419, -1.591, 4.567], [9.067, 0.0, 3.654], [5.829, 0.0, 3.654], [6.476, 3.182, 1.827], [8.419, 3.182, 1.827], [9.067, 4.773, 0.913], [5.829, 4.773, 0.913], [6.476, 1.591, 4.567], [8.419, 1.591, 4.567], [9.067, 3.182, 3.654], [5.829, 3.182, 3.654]]}, "structure_after_relaxing": {"cell_A": [[10.362, 0.0, 0.0], [0.0, 6.364, 0.0], [0.0, -3.182, 5.479]], "symbols": ["Al", "N", "Ga", "N", "Ga", "N", "Al", "N", "Ga", "N", "Ga", "N", "Ga", "N", "Ga", "N", "Ga", "N", "Ga", "N", "Ga", "N", "Ga", "N", "Ga", "N", "Ga", "N", "Ga", "N", "Ga", "N"], "positions_A": [[1.3, 0.0, 1.828], [3.205, -0.0, 1.865], [3.873, 1.584, 0.917], [0.676, 1.553, 0.935], [1.302, -1.588, 4.564], [3.26, -1.557, 4.544], [3.866, -0.0, 3.647], [0.67, 0.0, 3.615], [1.291, 3.182, 1.824], [3.24, 3.182, 1.824], [3.873, 4.78, 0.917], [0.676, 4.811, 0.935], [1.302, 1.588, 4.564], [3.26, 1.557, 4.544], [3.882, 3.182, 3.656], [0.654, 3.182, 3.659], [6.465, 0.0, 1.833], [8.416, -0.0, 1.826], [9.074, 1.586, 0.915], [5.827, 1.589, 0.917], [6.463, -1.582, 4.562], [8.422, -1.586, 4.563], [9.076, -0.0, 3.65], [5.769, 0.0, 3.653], [6.473, 3.182, 1.823], [8.431, 3.182, 1.82], [9.074, 4.778, 0.915], [5.827, 4.775, 0.917], [6.463, 1.582, 4.562], [8.422, 1.586, 4.563], [9.063, 3.182, 3.656], [5.836, 3.182, 3.656]]}}, "superlattice_before_relaxing": {"cell_A": [[10.362, 0.0, 0.0], [0.0, 6.364, 0.0], [0.0, 0.0, 22.041]], "symbols": ["In", "N", "Ga", "N", "Ga", "N", "In", "N", "Al", "N", "Al", "N", "Al", "N", "Al", "N", "Al", "N", "Al", "N", "Al", "N", "Al", "N", "Al", "N", "In", "N", "Al", "N", "Ga", "N", "In", "N", "Ga", "N", "Ga", "N", "In", "N", "Al", "N", "Al", "N", "Al", "N", "Al", "N", "Al", "N", "Al", "N", "Al", "N", "Al", "N", "Al", "N", "In", "N", "Al", "N", "Ga", "N", "Al", "N", "Ga", "N", "Ga", "N", "Al", "N", "Ga", "N", "Ga", "N", "Ga", "N", "Ga", "N", "Ga", "N", "Ga", "N", "Ga", "N", "Ga", "N", "Ga", "N", "Ga", "N", "Ga", "N", "Ga", "N", "Al", "N", "Ga", "N", "Ga", "N", "Al", "N", "Ga", "N", "Ga", "N", "Ga", "N", "Ga", "N", "Ga", "N", "Ga", "N", "Ga", "N", "Ga", "N", "Ga", "N", "Ga", "N", "Ga", "N", "Ga", "N"], "positions_A": [[1.298, 0.04, 1.86], [3.405, 6.33, 1.725], [3.939, 1.595, 0.901], [0.528, 1.747, 0.909], [1.214, 4.779, 4.642], [3.173, 4.638, 4.664], [3.944, 6.347, 3.731], [0.545, 0.055, 3.83], [1.329, 3.176, 1.844], [3.271, 3.203, 1.869], [3.918, 4.76, 0.899], [0.792, 4.649, 0.859], [1.298, 1.601, 4.623], [3.204, 1.704, 4.683], [3.867, 3.176, 3.708], [0.675, 3.146, 3.659], [6.488, 0.007, 1.832], [8.39, 0.116, 1.906], [8.993, 1.613, 0.934], [5.903, 1.592, 0.895], [6.518, 4.75, 4.612], [8.425, 4.788, 4.638], [8.985, 0.018, 3.704], [6.056, 6.348, 3.692], [6.418, 3.168, 1.859], [8.291, 3.058, 1.899], [9.046, 4.743, 0.916], [5.863, 4.762, 0.903], [6.469, 1.607, 4.597], [8.334, 1.585, 4.494], [9.051, 3.171, 3.676], [5.799, 3.188, 3.698], [1.298, 3.222, 7.401], [3.405, 3.148, 7.266], [3.939, 4.777, 6.442], [0.528, 4.929, 6.451], [1.214, 1.597, 10.183], [3.173, 1.456, 10.205], [3.944, 3.165, 9.272], [0.545, 3.237, 9.372], [1.329, 6.358, 7.386], [3.271, 0.021, 7.411], [3.918, 1.578, 6.441], [0.792, 1.467, 6.4], [1.298, 4.783, 10.164], [3.204, 4.886, 10.224], [3.867, 6.358, 9.249], [0.675, 6.328, 9.201], [6.488, 3.189, 7.374], [8.39, 3.298, 7.447], [8.993, 4.795, 6.476], [5.903, 4.774, 6.436], [6.518, 1.568, 10.154], [8.425, 1.606, 10.179], [8.985, 3.2, 9.245], [6.056, 3.166, 9.233], [6.418, 6.35, 7.4], [8.291, 6.24, 7.44], [9.046, 1.561, 6.457], [5.863, 1.58, 6.445], [6.469, 4.789, 10.138], [8.334, 4.767, 10.035], [9.051, 6.353, 9.217], [5.799, 0.006, 9.239], [1.3, -0.0, 12.911], [3.205, -0.0, 12.947], [3.873, 1.584, 12.0], [0.676, 1.553, 12.017], [1.302, 4.776, 15.647], [3.26, 4.807, 15.626], [3.866, -0.0, 14.73], [0.67, 0.0, 14.698], [1.291, 3.182, 12.906], [3.24, 3.182, 12.907], [3.873, 4.78, 12.0], [0.676, 4.811, 12.017], [1.302, 1.588, 15.647], [3.26, 1.557, 15.626], [3.882, 3.182, 14.738], [0.654, 3.182, 14.741], [6.465, -0.0, 12.915], [8.416, 6.364, 12.908], [9.074, 1.586, 11.997], [5.827, 1.589, 12.0], [6.463, 4.782, 15.644], [8.422, 4.778, 15.646], [9.076, 6.364, 14.733], [5.769, -0.0, 14.735], [6.473, 3.182, 12.906], [8.431, 3.182, 12.902], [9.074, 4.778, 11.997], [5.827, 4.775, 12.0], [6.463, 1.582, 15.644], [8.422, 1.586, 15.646], [9.063, 3.182, 14.738], [5.836, 3.182, 14.739], [1.3, 3.182, 18.39], [3.205, 3.182, 18.426], [3.873, 4.766, 17.479], [0.676, 4.735, 17.497], [1.302, 1.594, 21.126], [3.26, 1.625, 21.105], [3.866, 3.182, 20.209], [0.67, 3.182, 20.177], [1.291, 0.0, 18.386], [3.24, -0.0, 18.386], [3.873, 1.598, 17.479], [0.676, 1.629, 17.497], [1.302, 4.77, 21.126], [3.26, 4.739, 21.105], [3.882, 6.364, 20.217], [0.654, -0.0, 20.22], [6.465, 3.182, 18.394], [8.416, 3.182, 18.387], [9.074, 4.768, 17.476], [5.827, 4.771, 17.479], [6.463, 1.6, 21.123], [8.422, 1.596, 21.125], [9.076, 3.182, 20.212], [5.769, 3.182, 20.214], [6.473, 0.0, 18.385], [8.431, -0.0, 18.381], [9.074, 1.596, 17.476], [5.827, 1.593, 17.479], [6.463, 4.764, 21.123], [8.422, 4.768, 21.125], [9.063, 6.364, 20.217], [5.836, 0.0, 20.218]]}, "superlattice_after_relaxing": {"cell_A": [[10.362, 0.0, 0.0], [0.0, 6.364, 0.0], [0.0, 0.0, 22.041]], "symbols": ["In", "N", "Ga", "N", "Ga", "N", "In", "N", "Al", "N", "Al", "N", "Al", "N", "Al", "N", "Al", "N", "Al", "N", "Al", "N", "Al", "N", "Al", "N", "In", "N", "Al", "N", "Ga", "N", "In", "N", "Ga", "N", "Ga", "N", "In", "N", "Al", "N", "Al", "N", "Al", "N", "Al", "N", "Al", "N", "Al", "N", "Al", "N", "Al", "N", "Al", "N", "In", "N", "Al", "N", "Ga", "N", "Al", "N", "Ga", "N", "Ga", "N", "Al", "N", "Ga", "N", "Ga", "N", "Ga", "N", "Ga", "N", "Ga", "N", "Ga", "N", "Ga", "N", "Ga", "N", "Ga", "N", "Ga", "N", "Ga", "N", "Ga", "N", "Al", "N", "Ga", "N", "Ga", "N", "Al", "N", "Ga", "N", "Ga", "N", "Ga", "N", "Ga", "N", "Ga", "N", "Ga", "N", "Ga", "N", "Ga", "N", "Ga", "N", "Ga", "N", "Ga", "N", "Ga", "N"], "positions_A": [[1.284, 0.033, 1.841], [3.39, 6.334, 1.661], [3.939, 1.633, 0.891], [0.553, 1.761, 0.886], [1.226, 4.774, 4.651], [3.186, 4.649, 4.663], [3.936, 6.352, 3.688], [0.561, 0.053, 3.833], [1.338, 3.168, 1.865], [3.27, 3.208, 1.899], [3.934, 4.729, 0.902], [0.78, 4.621, 0.874], [1.306, 1.601, 4.637], [3.213, 1.699, 4.687], [3.875, 3.176, 3.726], [0.679, 3.142, 3.674], [6.503, 0.012, 1.88], [8.409, 0.117, 1.924], [9.015, 1.621, 0.962], [5.886, 1.597, 1.001], [6.521, 4.753, 4.634], [8.432, 4.789, 4.656], [9.0, 0.017, 3.724], [6.053, 6.35, 3.724], [6.432, 3.169, 1.92], [8.305, 3.062, 1.92], [9.036, 4.742, 0.907], [5.865, 4.762, 1.006], [6.475, 1.605, 4.623], [8.343, 1.582, 4.52], [9.058, 3.171, 3.699], [5.808, 3.188, 3.74], [1.301, 3.217, 7.451], [3.409, 3.148, 7.287], [3.94, 4.775, 6.447], [0.54, 4.914, 6.462], [1.241, 1.549, 10.193], [3.19, 1.443, 10.199], [3.945, 3.185, 9.308], [0.547, 3.219, 9.443], [1.332, 6.354, 7.384], [3.273, 0.022, 7.403], [3.922, 1.58, 6.448], [0.795, 1.473, 6.415], [1.24, 4.814, 10.199], [3.133, 4.915, 10.189], [3.867, 6.357, 9.231], [0.659, 6.324, 9.182], [6.493, 3.195, 7.38], [8.401, 3.311, 7.482], [9.005, 4.792, 6.489], [5.905, 4.771, 6.445], [6.501, 1.561, 10.114], [8.404, 1.594, 10.121], [8.991, 3.207, 9.287], [6.063, 3.181, 9.227], [6.421, 6.344, 7.396], [8.292, 6.223, 7.458], [9.047, 1.562, 6.492], [5.871, 1.582, 6.461], [6.5, 4.795, 10.125], [8.39, 4.763, 10.178], [9.049, 6.33, 9.234], [5.803, -0.008, 9.219], [1.291, -0.002, 12.929], [3.198, 0.0, 12.988], [3.869, 1.55, 12.011], [0.651, 1.536, 12.043], [1.297, 4.778, 15.64], [3.26, 4.804, 15.627], [3.868, -0.001, 14.745], [0.659, -0.002, 14.703], [1.282, 3.188, 12.88], [3.242, 3.182, 12.875], [3.854, 4.816, 11.999], [0.673, 4.837, 11.998], [1.299, 1.589, 15.631], [3.26, 1.561, 15.623], [3.877, 3.184, 14.721], [0.655, 3.186, 14.722], [6.449, -0.003, 12.868], [8.399, 6.364, 12.894], [9.054, 1.582, 11.972], [5.837, 1.585, 11.897], [6.46, 4.779, 15.624], [8.418, 4.776, 15.631], [9.064, 6.364, 14.716], [5.768, -0.001, 14.703], [6.46, 3.184, 12.845], [8.421, 3.181, 12.881], [9.067, 4.782, 11.99], [5.82, 4.778, 11.898], [6.458, 1.586, 15.618], [8.415, 1.589, 15.617], [9.058, 3.183, 14.715], [5.831, 3.184, 14.693], [1.299, 3.182, 18.358], [3.205, 3.184, 18.415], [3.874, 4.769, 17.479], [0.672, 4.742, 17.487], [1.279, 1.636, 21.121], [3.25, 1.648, 21.106], [3.873, 3.176, 20.189], [0.666, 3.188, 20.122], [1.288, 0.003, 18.387], [3.24, -0.0, 18.397], [3.871, 1.596, 17.477], [0.676, 1.626, 17.479], [1.354, 4.736, 21.089], [3.326, 4.714, 21.137], [3.878, 6.37, 20.237], [0.667, -0.001, 20.242], [6.465, 3.177, 18.389], [8.412, 3.167, 18.353], [9.067, 4.771, 17.467], [5.83, 4.773, 17.472], [6.479, 1.603, 21.166], [8.442, 1.6, 21.186], [9.069, 3.164, 20.174], [5.769, 3.162, 20.219], [6.473, 0.005, 18.391], [8.433, 0.017, 18.361], [9.073, 1.595, 17.44], [5.824, 1.591, 17.462], [6.422, 4.76, 21.134], [8.353, 4.768, 20.963], [9.062, 6.385, 20.198], [5.829, 0.017, 20.237]]}, "run_times": ["r²SCAN+rVV10 relaxation of a strained layer in VASP, 2 runs (32 atoms): 1,357 to 1,520 s each on 16 vCPUs (AMD EPYC, Intel Xeon).", "r²SCAN and HSE06 levels of a strained layer in VASP, 2 runs (32 atoms): 1,447 to 2,131 s each on 16 vCPUs (AMD EPYC).", "r²SCAN levels of a strained layer, without and with spin–orbit coupling, in VASP, 2 runs (32 atoms): 787 to 1,499 s each on 16 vCPUs (Intel Xeon).", "r²SCAN relaxation of the superlattice in VASP (128 atoms): 1,340 s on 60 vCPUs (Intel Xeon)."]}